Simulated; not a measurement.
{"material": "amorphous Ga₀.₈Y₀.₂O₁.₅ on GaN", "family": "amorphous insulators on GaN and silicon carbide", "design": {"channel": "GaN", "host": "Ga", "guest": "Y", "share": 0.2, "nitrogen": 0}, "what": "one periodic stack of amorphous Ga₀.₈Y₀.₂O₁.₅ and GaN(0001), with two interfaces", "formula": "Ga160Y10H18N120O84", "method": "Quenched from the melt with the learned potential PET-MAD, and partly relaxed in r²SCAN with the channel's inner planes held. The barriers use this stack's line-up, HSE06 edges for the channel, and dielectric-dependent PBE0 edges for the vibrating glass. The channel is two mirrored halves, whose backs are capped with hydrogen and face each other across a gap.", "check_against_measurements": {"summary": "Barriers for holes were compared with 18 photoemission values from three groups, mostly of simple oxides on GaN. A change of insulator within one group's values was 0.63 eV off, against 1.03 eV for predicting no change, but among the metal oxides alone it was hardly better than predicting no change. Barriers for electrons failed the same check (1.6 eV off, no better than no change), and oxynitrides, the interface's own dipole and the other properties are unchecked.", "properties": {"barrier for holes": {"bar": "missed, with an error in a change of 0.63 eV, where 0.5 was allowed and predicting no change gives 1.03", "least_change_taken_as_resolved": "0.65 eV"}}, "failed": {"barrier for electrons": "an error in a change of 1.63 eV, against a bar of 0.50 and 1.60 for predicting no change"}}, "known_limit": "Against 12 measured cases on GaN and SiC, ten of this method's conduction edges were within about 0.8 eV, as often high as low. MgO's was about 3 eV too low, and that of an oxide of Al and Ti 1.5 eV too high. So a change in the barrier for electrons between insulators was no better than predicting none.", "caveats": ["By our own rule, a cell is partly crystallised if its cations' strongest Bragg peak is over half a perfect crystal's. Glassy ones have 0.15 to 0.4 of it, and some lie between.", "The hybrid's gaps of these glasses can miss those of real films by about 2 eV either way. Silica's is 9.9 eV against a measured 8.9 (Afanas'ev and Stesmans, 2000), and MgO's barriers on GaN are 2.3 eV for holes and 0.1 for electrons, against a measured 1.2 and 2.8 (Supardan and colleagues, 2019)."], "against_photoemission": "This very pair wasn't compared. In the check's Ga₂O₃ on GaN, the insulator's conduction edge over the channel's valence edge is 0.38 eV below one group's measured value, and the barrier for holes is within 0.1 eV of one group's measured value. This design may miss by another amount.", "quench_ps": 13.8, "partly_crystallised": false, "strongest_bragg_peak_of_the_cations": 0.159, "barriers_ev": {"electrons": 0.718, "holes": 1.034}, "r2scan_gap_at_one_k_point_ev": 2.102, "largest_force_left_ev_angstrom": 0.081, "structure_from_learned_potential": {"lattice_angstrom": [[9.567, 5.524, 0.0], [-9.567, 5.524, 0.0], [0.0, 0.0, 46.321]], "sites_fractional": [["Ga", 0.9992, 0.4964, 0.6069], ["Ga", 0.1674, 0.8315, 0.6075], ["Ga", 0.998, 0.9956, 0.6055], ["Ga", 0.1661, 0.3331, 0.6043], ["Ga", 0.3339, 0.662, 0.6049], ["Ga", 0.3332, 0.1711, 0.6034], ["Ga", 0.5018, 0.495, 0.6054], ["Ga", 0.6628, 0.8259, 0.6062], ["Ga", 0.4962, 0.9993, 0.6052], ["Ga", 0.671, 0.3291, 0.6054], ["Ga", 0.8351, 0.6613, 0.607], ["Ga", 0.8281, 0.154, 0.606], ["N", 0.1661, 0.6637, 0.5927], ["N", 0.3299, 0.9992, 0.5917], ["N", 0.1626, 0.1641, 0.5912], ["N", 0.3366, 0.4969, 0.5909], ["N", 0.4995, 0.8326, 0.5927], ["N", 0.5055, 0.3311, 0.5912], ["N", 0.6691, 0.6631, 0.5924], ["N", 0.8296, 0.9906, 0.5914], ["N", 0.6657, 0.161, 0.5914], ["N", 0.8353, 0.4977, 0.592], ["N", 0.9996, 0.8285, 0.5929], ["N", 0.9932, 0.3271, 0.5925], ["Ga", 0.1662, 0.6665, 0.5502], ["Ga", 0.3325, 0.9994, 0.5497], ["Ga", 0.1657, 0.1661, 0.5493], ["Ga", 0.3341, 0.4996, 0.5493], ["Ga", 0.5004, 0.8335, 0.5499], ["Ga", 0.5012, 0.3334, 0.5493], ["Ga", 0.6675, 0.6664, 0.5501], ["Ga", 0.8329, 0.9988, 0.5496], ["Ga", 0.6668, 0.1661, 0.5496], ["Ga", 0.8338, 0.5, 0.5499], ["Ga", 0.0001, 0.8325, 0.5503], ["Ga", 0.9984, 0.3325, 0.5501], ["N", 0.0, 0.5, 0.5358], ["N", 0.1667, 0.8333, 0.5358], ["N", 0.0, 0.0, 0.5358], ["N", 0.1667, 0.3333, 0.5358], ["N", 0.3333, 0.6667, 0.5358], ["N", 0.3333, 0.1667, 0.5358], ["N", 0.5, 0.5, 0.5358], ["N", 0.6667, 0.8333, 0.5358], ["N", 0.5, 0.0, 0.5358], ["N", 0.6667, 0.3333, 0.5358], ["N", 0.8333, 0.6667, 0.5358], ["N", 0.8333, 0.1667, 0.5358], ["Ga", 0.0, 0.5, 0.4936], ["Ga", 0.1667, 0.8333, 0.4936], ["Ga", 0.0, 0.0, 0.4936], ["Ga", 0.1667, 0.3333, 0.4936], ["Ga", 0.3333, 0.6667, 0.4936], ["Ga", 0.3333, 0.1667, 0.4936], ["Ga", 0.5, 0.5, 0.4936], ["Ga", 0.6667, 0.8333, 0.4936], ["Ga", 0.5, 0.0, 0.4936], ["Ga", 0.6667, 0.3333, 0.4936], ["Ga", 0.8333, 0.6667, 0.4936], ["Ga", 0.8333, 0.1667, 0.4936], ["N", 0.1667, 0.6667, 0.4798], ["N", 0.3333, 1.0, 0.4798], ["N", 0.1667, 0.1667, 0.4798], ["N", 0.3333, 0.5, 0.4798], ["N", 0.5, 0.8333, 0.4798], ["N", 0.5, 0.3333, 0.4798], ["N", 0.6667, 0.6667, 0.4798], ["N", 0.8333, 1.0, 0.4798], ["N", 0.6667, 0.1667, 0.4798], ["N", 0.8333, 0.5, 0.4798], ["N", 0.0, 0.8333, 0.4798], ["N", 1.0, 0.3333, 0.4798], ["Ga", 0.1667, 0.6667, 0.4375], ["Ga", 0.3333, 1.0, 0.4375], ["Ga", 0.1667, 0.1667, 0.4375], ["Ga", 0.3333, 0.5, 0.4375], ["Ga", 0.5, 0.8333, 0.4375], ["Ga", 0.5, 0.3333, 0.4375], ["Ga", 0.6667, 0.6667, 0.4375], ["Ga", 0.8333, 1.0, 0.4375], ["Ga", 0.6667, 0.1667, 0.4375], ["Ga", 0.8333, 0.5, 0.4375], ["Ga", 0.0, 0.8333, 0.4375], ["Ga", 1.0, 0.3333, 0.4375], ["N", 0.0, 0.5, 0.4237], ["N", 0.1667, 0.8333, 0.4237], ["N", 0.0, 0.0, 0.4237], ["N", 0.1667, 0.3333, 0.4237], ["N", 0.3333, 0.6667, 0.4237], ["N", 0.3333, 0.1667, 0.4237], ["N", 0.5, 0.5, 0.4237], ["N", 0.6667, 0.8333, 0.4237], ["N", 0.5, 0.0, 0.4237], ["N", 0.6667, 0.3333, 0.4237], ["N", 0.8333, 0.6667, 0.4237], ["N", 0.8333, 0.1667, 0.4237], ["Ga", 0.0, 0.5, 0.3814], ["Ga", 0.1667, 0.8333, 0.3814], ["Ga", 0.0, 0.0, 0.3814], ["Ga", 0.1667, 0.3333, 0.3814], ["Ga", 0.3333, 0.6667, 0.3814], ["Ga", 0.3333, 0.1667, 0.3814], ["Ga", 0.5, 0.5, 0.3814], ["Ga", 0.6667, 0.8333, 0.3814], ["Ga", 0.5, 0.0, 0.3814], ["Ga", 0.6667, 0.3333, 0.3814], ["Ga", 0.8333, 0.6667, 0.3814], ["Ga", 0.8333, 0.1667, 0.3814], ["N", 0.1667, 0.6667, 0.3676], ["N", 0.3333, 1.0, 0.3676], ["N", 0.1667, 0.1667, 0.3676], ["N", 0.3333, 0.5, 0.3676], ["N", 0.5, 0.8333, 0.3676], ["N", 0.5, 0.3333, 0.3676], ["N", 0.6667, 0.6667, 0.3676], ["N", 0.8333, 1.0, 0.3676], ["N", 0.6667, 0.1667, 0.3676], ["N", 0.8333, 0.5, 0.3676], ["N", 0.0, 0.8333, 0.3676], ["N", 1.0, 0.3333, 0.3676], ["H", 0.3333, 1.0, 0.3456], ["H", 0.1667, 0.1667, 0.3456], ["H", 0.3333, 0.5, 0.3456], ["H", 0.5, 0.8333, 0.3456], ["H", 0.6667, 0.6667, 0.3456], ["H", 0.6667, 0.1667, 0.3456], ["H", 0.8333, 0.5, 0.3456], ["H", 0.0, 0.8333, 0.3456], ["H", 1.0, 0.3333, 0.3456], ["Ga", 0.9947, 0.4981, 0.9994], ["Ga", 0.1605, 0.8324, 0.9994], ["Ga", 0.0001, 0.0005, 0.0016], ["Ga", 0.1644, 0.3334, 0.0021], ["Ga", 0.3311, 0.671, 0.0017], ["Ga", 0.3296, 0.1629, 0.0012], ["Ga", 0.4946, 0.5016, 0.003], ["Ga", 0.666, 0.8314, 0.9994], ["Ga", 0.4931, 0.9999, 0.9994], ["Ga", 0.6614, 0.331, 0.0], ["Ga", 0.8233, 0.6593, 0.9969], ["Ga", 0.8296, 0.166, 0.0027], ["N", 0.1608, 0.6644, 0.0137], ["N", 0.3273, 0.9973, 0.0147], ["N", 0.1662, 0.1673, 0.0148], ["N", 0.3284, 0.5022, 0.0151], ["N", 0.5011, 0.8369, 0.0134], ["N", 0.4965, 0.3327, 0.0136], ["N", 0.6644, 0.6655, 0.0141], ["N", 0.832, 0.0003, 0.0144], ["N", 0.6608, 0.1652, 0.0139], ["N", 0.8276, 0.4969, 0.0135], ["N", 0.9892, 0.8278, 0.0129], ["N", 0.9977, 0.3337, 0.0141], ["Ga", 0.1655, 0.6663, 0.0559], ["Ga", 0.3323, 0.9991, 0.0563], ["Ga", 0.1669, 0.1666, 0.0567], ["Ga", 0.3328, 0.5006, 0.0569], ["Ga", 0.501, 0.8344, 0.0558], ["Ga", 0.4999, 0.333, 0.0562], ["Ga", 0.6681, 0.6674, 0.056], ["Ga", 0.8331, 0.9996, 0.0563], ["Ga", 0.6653, 0.1663, 0.0562], ["Ga", 0.8328, 0.5003, 0.0556], ["Ga", 0.9981, 0.8317, 0.0554], ["Ga", 1.0, 0.3342, 0.0564], ["N", 0.0, 0.5, 0.0699], ["N", 0.1667, 0.8333, 0.0699], ["N", 0.0, 0.0, 0.0699], ["N", 0.1667, 0.3333, 0.0699], ["N", 0.3333, 0.6667, 0.0699], ["N", 0.3333, 0.1667, 0.0699], ["N", 0.5, 0.5, 0.0699], ["N", 0.6667, 0.8333, 0.0699], ["N", 0.5, 0.0, 0.0699], ["N", 0.6667, 0.3333, 0.0699], ["N", 0.8333, 0.6667, 0.0699], ["N", 0.8333, 0.1667, 0.0699], ["Ga", 0.0, 0.5, 0.1121], ["Ga", 0.1667, 0.8333, 0.1121], ["Ga", 0.0, 0.0, 0.1121], ["Ga", 0.1667, 0.3333, 0.1121], ["Ga", 0.3333, 0.6667, 0.1121], ["Ga", 0.3333, 0.1667, 0.1121], ["Ga", 0.5, 0.5, 0.1121], ["Ga", 0.6667, 0.8333, 0.1121], ["Ga", 0.5, 0.0, 0.1121], ["Ga", 0.6667, 0.3333, 0.1121], ["Ga", 0.8333, 0.6667, 0.1121], ["Ga", 0.8333, 0.1667, 0.1121], ["N", 0.1667, 0.6667, 0.126], ["N", 0.3333, 1.0, 0.126], ["N", 0.1667, 0.1667, 0.126], ["N", 0.3333, 0.5, 0.126], ["N", 0.5, 0.8333, 0.126], ["N", 0.5, 0.3333, 0.126], ["N", 0.6667, 0.6667, 0.126], ["N", 0.8333, 1.0, 0.126], ["N", 0.6667, 0.1667, 0.126], ["N", 0.8333, 0.5, 0.126], ["N", 0.0, 0.8333, 0.126], ["N", 1.0, 0.3333, 0.126], ["Ga", 0.1667, 0.6667, 0.1682], ["Ga", 0.3333, 1.0, 0.1682], ["Ga", 0.1667, 0.1667, 0.1682], ["Ga", 0.3333, 0.5, 0.1682], ["Ga", 0.5, 0.8333, 0.1682], ["Ga", 0.5, 0.3333, 0.1682], ["Ga", 0.6667, 0.6667, 0.1682], ["Ga", 0.8333, 1.0, 0.1682], ["Ga", 0.6667, 0.1667, 0.1682], ["Ga", 0.8333, 0.5, 0.1682], ["Ga", 0.0, 0.8333, 0.1682], ["Ga", 1.0, 0.3333, 0.1682], ["N", 0.0, 0.5, 0.182], ["N", 0.1667, 0.8333, 0.182], ["N", 0.0, 0.0, 0.182], ["N", 0.1667, 0.3333, 0.182], ["N", 0.3333, 0.6667, 0.182], ["N", 0.3333, 0.1667, 0.182], ["N", 0.5, 0.5, 0.182], ["N", 0.6667, 0.8333, 0.182], ["N", 0.5, 0.0, 0.182], ["N", 0.6667, 0.3333, 0.182], ["N", 0.8333, 0.6667, 0.182], ["N", 0.8333, 0.1667, 0.182], ["Ga", 0.0, 0.5, 0.2243], ["Ga", 0.1667, 0.8333, 0.2243], ["Ga", 0.0, 0.0, 0.2243], ["Ga", 0.1667, 0.3333, 0.2243], ["Ga", 0.3333, 0.6667, 0.2243], ["Ga", 0.3333, 0.1667, 0.2243], ["Ga", 0.5, 0.5, 0.2243], ["Ga", 0.6667, 0.8333, 0.2243], ["Ga", 0.5, 0.0, 0.2243], ["Ga", 0.6667, 0.3333, 0.2243], ["Ga", 0.8333, 0.6667, 0.2243], ["Ga", 0.8333, 0.1667, 0.2243], ["N", 0.1667, 0.6667, 0.2381], ["N", 0.3333, 1.0, 0.2381], ["N", 0.1667, 0.1667, 0.2381], ["N", 0.3333, 0.5, 0.2381], ["N", 0.5, 0.8333, 0.2381], ["N", 0.5, 0.3333, 0.2381], ["N", 0.6667, 0.6667, 0.2381], ["N", 0.8333, 1.0, 0.2381], ["N", 0.6667, 0.1667, 0.2381], ["N", 0.8333, 0.5, 0.2381], ["N", 0.0, 0.8333, 0.2381], ["N", 1.0, 0.3333, 0.2381], ["H", 0.3333, 1.0, 0.2601], ["H", 0.1667, 0.1667, 0.2601], ["H", 0.3333, 0.5, 0.2601], ["H", 0.5, 0.8333, 0.2601], ["H", 0.6667, 0.6667, 0.2601], ["H", 0.6667, 0.1667, 0.2601], ["H", 0.8333, 0.5, 0.2601], ["H", 0.0, 0.8333, 0.2601], ["H", 1.0, 0.3333, 0.2601], ["O", 0.8072, 0.9988, 0.7537], ["O", 0.6511, 0.793, 0.6472], ["O", 0.0213, 0.5178, 0.8978], ["O", 0.0182, 0.0475, 0.9618], ["Ga", 0.3582, 0.3554, 0.888], ["Ga", 0.743, 0.6062, 0.8823], ["Ga", 0.3949, 0.8465, 0.9372], ["O", 0.2347, 0.8645, 0.713], ["Y", 0.0309, 0.8013, 0.6873], ["Ga", 0.4514, 0.3426, 0.6722], ["Ga", 0.5296, 0.5489, 0.7311], ["O", 0.3172, 0.3446, 0.6961], ["Ga", 0.2372, 0.3841, 0.7755], ["Ga", 0.9591, 0.5195, 0.7415], ["Ga", 0.6503, 0.7625, 0.8376], ["O", 0.452, 0.1714, 0.6897], ["O", 0.3002, 0.4967, 0.9082], ["Ga", 0.8188, 0.3147, 0.9447], ["O", 0.0142, 0.6078, 0.7798], ["O", 0.8166, 0.7897, 0.689], ["Ga", 0.1828, 0.185, 0.9446], ["O", 0.5406, 0.4011, 0.748], ["O", 0.8941, 0.0407, 0.6987], ["Ga", 0.6793, 0.6243, 0.6693], ["Ga", 0.2116, 0.5906, 0.8931], ["Ga", 0.8136, 0.9467, 0.6641], ["Y", 0.2296, 0.1012, 0.8237], ["O", 0.5733, 0.0076, 0.7873], ["O", 0.2446, 0.7475, 0.9138], ["O", 0.1402, 0.8203, 0.9614], ["Y", 0.5405, 0.4186, 0.8259], ["O", 0.5612, 0.8892, 0.9197], ["O", 0.4494, 0.497, 0.8608], ["Ga", 0.3243, 0.0345, 0.6599], ["O", 0.9079, 0.169, 0.8673], ["O", 0.6536, 0.4492, 0.6875], ["Y", 0.6879, 0.2137, 0.8062], ["O", 0.3292, 0.3145, 0.7963], ["O", 0.6645, 0.7222, 0.7457], ["O", 0.3233, 0.1619, 0.9605], ["Ga", 0.8355, 0.4775, 0.6675], ["Ga", 0.4749, 0.1762, 0.9376], ["O", 0.5068, 0.8652, 0.6941], ["O", 0.2441, 0.1401, 0.745], ["Ga", 0.2061, 0.6423, 0.7767], ["Ga", 0.8226, 0.8695, 0.7267], ["O", 0.459, 0.1094, 0.7472], ["Ga", 0.3309, 0.5161, 0.9467], ["O", 0.1598, 0.3473, 0.6431], ["O", 0.9268, 0.734, 0.8941], ["O", 0.7133, 0.4367, 0.8738], ["O", 0.5304, 0.4889, 0.6443], ["O", 0.1798, 0.3392, 0.8461], ["Ga", 0.1571, 0.4932, 0.6636], ["O", 0.6413, 0.8449, 0.8703], ["O", 0.3452, 0.6783, 0.9615], ["O", 0.8462, 0.9844, 0.9099], ["O", 0.8401, 0.6375, 0.648], ["O", 0.2801, 0.6055, 0.6953], ["Ga", 0.2166, 0.4449, 0.7203], ["Ga", 0.4691, 0.7118, 0.6725], ["Ga", 0.659, 0.8054, 0.9091], ["O", 0.7124, 0.8446, 0.961], ["Y", 0.567, 0.8055, 0.7754], ["O", 0.1041, 0.2928, 0.7485], ["O", 0.4784, 0.2104, 0.8038], ["O", 0.4793, 0.3474, 0.9191], ["O", 0.9841, 0.863, 0.7361], ["O", 0.4618, 0.0054, 0.9603], ["O", 0.7789, 0.0874, 0.6444], ["O", 0.0423, 0.0356, 0.7944], ["O", 0.2871, 0.9561, 0.851], ["Ga", 0.3221, 0.5263, 0.8351], ["O", 0.3661, 0.5221, 0.7488], ["O", 0.9813, 0.997, 0.645], ["Ga", 0.8603, 0.4034, 0.8778], ["O", 0.2336, 0.9637, 0.787], ["O", 0.7928, 0.6066, 0.9574], ["O", 0.9279, 0.5672, 0.7039], ["O", 0.7858, 0.2673, 0.9072], ["O", 0.4865, 0.031, 0.6448], ["Ga", 0.6162, 0.5051, 0.9402], ["Y", 0.6798, 0.0595, 0.8854], ["Ga", 0.6609, 0.1412, 0.6619], ["O", 0.6082, 0.1398, 0.8508], ["Ga", 0.2373, 0.7811, 0.8382], ["O", 0.2103, 0.5006, 0.8001], ["O", 0.8172, 0.3399, 0.7501], ["O", 0.1812, 0.0302, 0.6875], ["Ga", 0.0037, 0.093, 0.8841], ["O", 0.7725, 0.696, 0.8466], ["O", 0.3308, 0.1942, 0.6433], ["Ga", 0.0017, 0.289, 0.8362], ["O", 0.9656, 0.4758, 0.9595], ["O", 0.3131, 0.7832, 0.8037], ["O", 0.4744, 0.0801, 0.9052], ["Y", 0.119, 0.1857, 0.6756], ["O", 0.174, 0.1972, 0.9051], ["O", 0.7361, 0.446, 0.809], ["Ga", 0.8454, 0.0151, 0.9489], ["O", 0.7342, 0.2034, 0.6972], ["Ga", 0.4419, 0.1085, 0.8677], ["Ga", 0.9215, 0.5488, 0.8144], ["Y", 0.0181, 0.6722, 0.9311], ["O", 0.5361, 0.6114, 0.6934], ["O", 0.4879, 0.5208, 0.9632], ["O", 0.372, 0.7935, 0.7538], ["Y", 0.6342, 0.2959, 0.7219], ["O", 0.1923, 0.3443, 0.9619], ["O", 0.3867, 0.2381, 0.8597], ["O", 0.1382, 0.5514, 0.7414], ["O", 0.2702, 0.6455, 0.8558], ["O", 0.5018, 0.6345, 0.8144], ["Ga", 0.4094, 0.2389, 0.768], ["O", 0.8271, 0.1646, 0.962], ["O", 0.6477, 0.3065, 0.9585], ["Y", 0.8938, 0.2031, 0.7269], ["O", 0.7163, 0.3191, 0.6443], ["O", 0.0634, 0.3498, 0.6945], ["O", 0.9221, 0.4058, 0.8398], ["Ga", 0.3933, 0.955, 0.7763], ["O", 0.0442, 0.9952, 0.8571], ["O", 0.1831, 0.8592, 0.647], ["O", 0.33, 0.6422, 0.644], ["O", 0.0385, 0.7099, 0.837], ["O", 0.891, 0.1967, 0.8049], ["O", 0.7339, 0.8866, 0.8087], ["Ga", 0.879, 0.0357, 0.7911], ["Ga", 0.1047, 0.9781, 0.763], ["Ga", 0.9693, 0.8075, 0.857], ["O", 0.0076, 0.5086, 0.648], ["Ga", 0.3106, 0.0614, 0.7177], ["Ga", 0.3411, 0.7819, 0.7141], ["O", 0.6413, 0.6332, 0.9102]]}, "structure_after_r2scan": {"lattice_angstrom": [[9.567, 5.524, 0.0], [-9.567, 5.524, 0.0], [0.0, 0.0, 46.321]], "sites_fractional": [["Ga", 0.0003, 0.4992, 0.607], ["Ga", 0.1687, 0.8349, 0.6075], ["Ga", 0.9993, 0.9988, 0.6056], ["Ga", 0.1667, 0.3353, 0.6043], ["Ga", 0.335, 0.6645, 0.6046], ["Ga", 0.3345, 0.1742, 0.6035], ["Ga", 0.5031, 0.4981, 0.6053], ["Ga", 0.6645, 0.8289, 0.606], ["Ga", 0.4975, 0.0026, 0.6052], ["Ga", 0.6724, 0.3318, 0.6055], ["Ga", 0.8362, 0.6642, 0.6068], ["Ga", 0.8289, 0.1571, 0.6061], ["N", 0.1672, 0.6668, 0.5927], ["N", 0.3313, 0.0022, 0.5917], ["N", 0.164, 0.1667, 0.5912], ["N", 0.3374, 0.4989, 0.5908], ["N", 0.5009, 0.8354, 0.5926], ["N", 0.5069, 0.334, 0.5912], ["N", 0.6703, 0.6661, 0.5922], ["N", 0.8308, 0.9938, 0.5914], ["N", 0.6671, 0.164, 0.5914], ["N", 0.8364, 0.5004, 0.592], ["N", 0.0008, 0.8316, 0.5929], ["N", 0.994, 0.3297, 0.5925], ["Ga", 0.1662, 0.6668, 0.5503], ["Ga", 0.3327, 0.9998, 0.5498], ["Ga", 0.1658, 0.1665, 0.5494], ["Ga", 0.3342, 0.4997, 0.5493], ["Ga", 0.5006, 0.834, 0.55], ["Ga", 0.5015, 0.3337, 0.5495], ["Ga", 0.6677, 0.6668, 0.5501], ["Ga", 0.8329, 0.9992, 0.5497], ["Ga", 0.667, 0.1664, 0.5497], ["Ga", 0.834, 0.5003, 0.55], ["Ga", 0.0001, 0.8329, 0.5504], ["Ga", 0.9984, 0.3328, 0.5502], ["N", 0.0, 0.5, 0.5358], ["N", 0.1667, 0.8333, 0.5358], ["N", 0.0, 0.0, 0.5358], ["N", 0.1667, 0.3333, 0.5358], ["N", 0.3333, 0.6667, 0.5358], ["N", 0.3333, 0.1667, 0.5358], ["N", 0.5, 0.5, 0.5358], ["N", 0.6667, 0.8333, 0.5358], ["N", 0.5, 0.0, 0.5358], ["N", 0.6667, 0.3333, 0.5358], ["N", 0.8333, 0.6667, 0.5358], ["N", 0.8333, 0.1667, 0.5358], ["Ga", 0.0, 0.5, 0.4936], ["Ga", 0.1667, 0.8333, 0.4936], ["Ga", 0.0, 0.0, 0.4936], ["Ga", 0.1667, 0.3333, 0.4936], ["Ga", 0.3333, 0.6667, 0.4936], ["Ga", 0.3333, 0.1667, 0.4936], ["Ga", 0.5, 0.5, 0.4936], ["Ga", 0.6667, 0.8333, 0.4936], ["Ga", 0.5, 0.0, 0.4936], ["Ga", 0.6667, 0.3333, 0.4936], ["Ga", 0.8333, 0.6667, 0.4936], ["Ga", 0.8333, 0.1667, 0.4936], ["N", 0.1667, 0.6667, 0.4798], ["N", 0.3333, 1.0, 0.4798], ["N", 0.1667, 0.1667, 0.4798], ["N", 0.3333, 0.5, 0.4798], ["N", 0.5, 0.8333, 0.4798], ["N", 0.5, 0.3333, 0.4798], ["N", 0.6667, 0.6667, 0.4798], ["N", 0.8333, 1.0, 0.4798], ["N", 0.6667, 0.1667, 0.4798], ["N", 0.8333, 0.5, 0.4798], ["N", 0.0, 0.8333, 0.4798], ["N", 1.0, 0.3333, 0.4798], ["Ga", 0.1667, 0.6667, 0.4375], ["Ga", 0.3333, 1.0, 0.4375], ["Ga", 0.1667, 0.1667, 0.4375], ["Ga", 0.3333, 0.5, 0.4375], ["Ga", 0.5, 0.8333, 0.4375], ["Ga", 0.5, 0.3333, 0.4375], ["Ga", 0.6667, 0.6667, 0.4375], ["Ga", 0.8333, 1.0, 0.4375], ["Ga", 0.6667, 0.1667, 0.4375], ["Ga", 0.8333, 0.5, 0.4375], ["Ga", 0.0, 0.8333, 0.4375], ["Ga", 1.0, 0.3333, 0.4375], ["N", 0.0, 0.5, 0.4237], ["N", 0.1667, 0.8333, 0.4237], ["N", 0.0, 0.0, 0.4237], ["N", 0.1667, 0.3333, 0.4237], ["N", 0.3333, 0.6667, 0.4237], ["N", 0.3333, 0.1667, 0.4237], ["N", 0.5, 0.5, 0.4237], ["N", 0.6667, 0.8333, 0.4237], ["N", 0.5, 0.0, 0.4237], ["N", 0.6667, 0.3333, 0.4237], ["N", 0.8333, 0.6667, 0.4237], ["N", 0.8333, 0.1667, 0.4237], ["Ga", 0.0, 0.5, 0.3814], ["Ga", 0.1667, 0.8333, 0.3814], ["Ga", 0.0, 0.0, 0.3814], ["Ga", 0.1667, 0.3333, 0.3814], ["Ga", 0.3333, 0.6667, 0.3814], ["Ga", 0.3333, 0.1667, 0.3814], ["Ga", 0.5, 0.5, 0.3814], ["Ga", 0.6667, 0.8333, 0.3814], ["Ga", 0.5, 0.0, 0.3814], ["Ga", 0.6667, 0.3333, 0.3814], ["Ga", 0.8333, 0.6667, 0.3814], ["Ga", 0.8333, 0.1667, 0.3814], ["N", 0.1667, 0.6667, 0.3676], ["N", 0.3333, 1.0, 0.3676], ["N", 0.1667, 0.1667, 0.3676], ["N", 0.3333, 0.5, 0.3676], ["N", 0.5, 0.8333, 0.3676], ["N", 0.5, 0.3333, 0.3676], ["N", 0.6667, 0.6667, 0.3676], ["N", 0.8333, 1.0, 0.3676], ["N", 0.6667, 0.1667, 0.3676], ["N", 0.8333, 0.5, 0.3676], ["N", 0.0, 0.8333, 0.3676], ["N", 1.0, 0.3333, 0.3676], ["H", 0.3333, 1.0, 0.3456], ["H", 0.1667, 0.1667, 0.3456], ["H", 0.3333, 0.5, 0.3456], ["H", 0.5, 0.8333, 0.3456], ["H", 0.6667, 0.6667, 0.3456], ["H", 0.6667, 0.1667, 0.3456], ["H", 0.8333, 0.5, 0.3456], ["H", 0.0, 0.8333, 0.3456], ["H", 1.0, 0.3333, 0.3456], ["Ga", 0.998, 0.5, 0.9993], ["Ga", 0.1647, 0.8345, 0.9991], ["Ga", 0.0039, 0.0029, 0.001], ["Ga", 0.1678, 0.3358, 0.0017], ["Ga", 0.3345, 0.6736, 0.0012], ["Ga", 0.3333, 0.1651, 0.0005], ["Ga", 0.4981, 0.5039, 0.0024], ["Ga", 0.6702, 0.8337, 0.9989], ["Ga", 0.4968, 0.0026, 0.9991], ["Ga", 0.6653, 0.3332, 0.9997], ["Ga", 0.8267, 0.661, 0.9966], ["Ga", 0.8327, 0.1674, 0.0023], ["N", 0.1641, 0.6661, 0.0137], ["N", 0.3309, 0.9999, 0.0145], ["N", 0.1699, 0.1696, 0.0145], ["N", 0.3319, 0.5045, 0.0148], ["N", 0.5048, 0.8392, 0.0131], ["N", 0.4998, 0.3348, 0.0132], ["N", 0.6679, 0.6678, 0.0139], ["N", 0.836, 0.0022, 0.0142], ["N", 0.6646, 0.1673, 0.0138], ["N", 0.8311, 0.499, 0.0134], ["N", 0.9932, 0.8301, 0.0125], ["N", 0.0007, 0.3351, 0.014], ["Ga", 0.1658, 0.6664, 0.0558], ["Ga", 0.3327, 0.9994, 0.0561], ["Ga", 0.1672, 0.1668, 0.0565], ["Ga", 0.3331, 0.5009, 0.0567], ["Ga", 0.5014, 0.8348, 0.0556], ["Ga", 0.5002, 0.3332, 0.0559], ["Ga", 0.6684, 0.6677, 0.0558], ["Ga", 0.8335, 0.9998, 0.0562], ["Ga", 0.6656, 0.1665, 0.0561], ["Ga", 0.8331, 0.5004, 0.0555], ["Ga", 0.9983, 0.8319, 0.0551], ["Ga", 0.0003, 0.3343, 0.0562], ["N", 0.0, 0.5, 0.0699], ["N", 0.1667, 0.8333, 0.0699], ["N", 0.0, 0.0, 0.0699], ["N", 0.1667, 0.3333, 0.0699], ["N", 0.3333, 0.6667, 0.0699], ["N", 0.3333, 0.1667, 0.0699], ["N", 0.5, 0.5, 0.0699], ["N", 0.6667, 0.8333, 0.0699], ["N", 0.5, 0.0, 0.0699], ["N", 0.6667, 0.3333, 0.0699], ["N", 0.8333, 0.6667, 0.0699], ["N", 0.8333, 0.1667, 0.0699], ["Ga", 0.0, 0.5, 0.1121], ["Ga", 0.1667, 0.8333, 0.1121], ["Ga", 0.0, 0.0, 0.1121], ["Ga", 0.1667, 0.3333, 0.1121], ["Ga", 0.3333, 0.6667, 0.1121], ["Ga", 0.3333, 0.1667, 0.1121], ["Ga", 0.5, 0.5, 0.1121], ["Ga", 0.6667, 0.8333, 0.1121], ["Ga", 0.5, 0.0, 0.1121], ["Ga", 0.6667, 0.3333, 0.1121], ["Ga", 0.8333, 0.6667, 0.1121], ["Ga", 0.8333, 0.1667, 0.1121], ["N", 0.1667, 0.6667, 0.126], ["N", 0.3333, 1.0, 0.126], ["N", 0.1667, 0.1667, 0.126], ["N", 0.3333, 0.5, 0.126], ["N", 0.5, 0.8333, 0.126], ["N", 0.5, 0.3333, 0.126], ["N", 0.6667, 0.6667, 0.126], ["N", 0.8333, 1.0, 0.126], ["N", 0.6667, 0.1667, 0.126], ["N", 0.8333, 0.5, 0.126], ["N", 0.0, 0.8333, 0.126], ["N", 1.0, 0.3333, 0.126], ["Ga", 0.1667, 0.6667, 0.1682], ["Ga", 0.3333, 1.0, 0.1682], ["Ga", 0.1667, 0.1667, 0.1682], ["Ga", 0.3333, 0.5, 0.1682], ["Ga", 0.5, 0.8333, 0.1682], ["Ga", 0.5, 0.3333, 0.1682], ["Ga", 0.6667, 0.6667, 0.1682], ["Ga", 0.8333, 1.0, 0.1682], ["Ga", 0.6667, 0.1667, 0.1682], ["Ga", 0.8333, 0.5, 0.1682], ["Ga", 0.0, 0.8333, 0.1682], ["Ga", 1.0, 0.3333, 0.1682], ["N", 0.0, 0.5, 0.182], ["N", 0.1667, 0.8333, 0.182], ["N", 0.0, 0.0, 0.182], ["N", 0.1667, 0.3333, 0.182], ["N", 0.3333, 0.6667, 0.182], ["N", 0.3333, 0.1667, 0.182], ["N", 0.5, 0.5, 0.182], ["N", 0.6667, 0.8333, 0.182], ["N", 0.5, 0.0, 0.182], ["N", 0.6667, 0.3333, 0.182], ["N", 0.8333, 0.6667, 0.182], ["N", 0.8333, 0.1667, 0.182], ["Ga", 0.0, 0.5, 0.2243], ["Ga", 0.1667, 0.8333, 0.2243], ["Ga", 0.0, 0.0, 0.2243], ["Ga", 0.1667, 0.3333, 0.2243], ["Ga", 0.3333, 0.6667, 0.2243], ["Ga", 0.3333, 0.1667, 0.2243], ["Ga", 0.5, 0.5, 0.2243], ["Ga", 0.6667, 0.8333, 0.2243], ["Ga", 0.5, 0.0, 0.2243], ["Ga", 0.6667, 0.3333, 0.2243], ["Ga", 0.8333, 0.6667, 0.2243], ["Ga", 0.8333, 0.1667, 0.2243], ["N", 0.1667, 0.6667, 0.2381], ["N", 0.3333, 1.0, 0.2381], ["N", 0.1667, 0.1667, 0.2381], ["N", 0.3333, 0.5, 0.2381], ["N", 0.5, 0.8333, 0.2381], ["N", 0.5, 0.3333, 0.2381], ["N", 0.6667, 0.6667, 0.2381], ["N", 0.8333, 1.0, 0.2381], ["N", 0.6667, 0.1667, 0.2381], ["N", 0.8333, 0.5, 0.2381], ["N", 0.0, 0.8333, 0.2381], ["N", 1.0, 0.3333, 0.2381], ["H", 0.3333, 1.0, 0.2601], ["H", 0.1667, 0.1667, 0.2601], ["H", 0.3333, 0.5, 0.2601], ["H", 0.5, 0.8333, 0.2601], ["H", 0.6667, 0.6667, 0.2601], ["H", 0.6667, 0.1667, 0.2601], ["H", 0.8333, 0.5, 0.2601], ["H", 0.0, 0.8333, 0.2601], ["H", 1.0, 0.3333, 0.2601], ["O", 0.8165, 0.0104, 0.754], ["O", 0.6554, 0.7984, 0.647], ["O", 0.0355, 0.5257, 0.8975], ["O", 0.0241, 0.0517, 0.9612], ["Ga", 0.3703, 0.3669, 0.8874], ["Ga", 0.7604, 0.6196, 0.8826], ["Ga", 0.4025, 0.8538, 0.9371], ["O", 0.2419, 0.8741, 0.7124], ["Y", 0.0354, 0.8089, 0.6873], ["Ga", 0.4546, 0.3502, 0.6722], ["Ga", 0.5353, 0.5609, 0.7311], ["O", 0.3202, 0.3527, 0.6957], ["Ga", 0.244, 0.3939, 0.7754], ["Ga", 0.9662, 0.5307, 0.742], ["Ga", 0.6648, 0.7729, 0.8372], ["O", 0.4572, 0.1804, 0.6895], ["O", 0.3128, 0.5063, 0.9077], ["Ga", 0.8252, 0.318, 0.9446], ["O", 0.0248, 0.6204, 0.78], ["O", 0.8222, 0.7981, 0.689], ["Ga", 0.1886, 0.1904, 0.9441], ["O", 0.5471, 0.4128, 0.7474], ["O", 0.8967, 0.0494, 0.6989], ["Ga", 0.6831, 0.6327, 0.6691], ["Ga", 0.2254, 0.6011, 0.8924], ["Ga", 0.8167, 0.9541, 0.6643], ["Y", 0.2411, 0.113, 0.8232], ["O", 0.5865, 0.0243, 0.7863], ["O", 0.2565, 0.7585, 0.9126], ["O", 0.1548, 0.8254, 0.961], ["Y", 0.5505, 0.4323, 0.8247], ["O", 0.5687, 0.8973, 0.9192], ["O", 0.4615, 0.509, 0.8603], ["Ga", 0.3272, 0.0421, 0.66], ["O", 0.9169, 0.1778, 0.8661], ["O", 0.6583, 0.4578, 0.6871], ["Y", 0.702, 0.2305, 0.8054], ["O", 0.3376, 0.3248, 0.7959], ["O", 0.6697, 0.735, 0.7453], ["O", 0.3297, 0.1676, 0.9599], ["Ga", 0.8386, 0.4841, 0.6674], ["Ga", 0.4835, 0.1844, 0.9371], ["O", 0.5107, 0.8757, 0.6922], ["O", 0.2512, 0.1495, 0.7448], ["Ga", 0.2172, 0.6549, 0.7764], ["Ga", 0.8302, 0.8808, 0.7267], ["O", 0.4672, 0.1209, 0.7465], ["Ga", 0.3362, 0.5211, 0.9464], ["O", 0.1589, 0.351, 0.6429], ["O", 0.9436, 0.7461, 0.8946], ["O", 0.729, 0.4492, 0.8748], ["O", 0.5328, 0.4957, 0.6442], ["O", 0.1915, 0.3525, 0.8457], ["Ga", 0.1601, 0.4988, 0.6637], ["O", 0.6483, 0.853, 0.8696], ["O", 0.3487, 0.6825, 0.9611], ["O", 0.8537, 0.993, 0.9091], ["O", 0.8426, 0.6435, 0.6477], ["O", 0.2857, 0.6151, 0.695], ["Ga", 0.221, 0.4544, 0.7203], ["Ga", 0.4722, 0.7182, 0.672], ["Ga", 0.6647, 0.8129, 0.9081], ["O", 0.7182, 0.8486, 0.9606], ["Y", 0.5776, 0.8196, 0.7759], ["O", 0.11, 0.3026, 0.7485], ["O", 0.4913, 0.2252, 0.803], ["O", 0.4885, 0.3568, 0.9187], ["O", 0.9912, 0.8729, 0.7361], ["O", 0.4701, 0.0123, 0.96], ["O", 0.7792, 0.0922, 0.6446], ["O", 0.0524, 0.0464, 0.7945], ["O", 0.305, 0.9718, 0.85], ["Ga", 0.3352, 0.5389, 0.8347], ["O", 0.371, 0.5313, 0.7485], ["O", 0.9839, 0.0052, 0.6449], ["Ga", 0.8732, 0.4123, 0.8779], ["O", 0.2448, 0.9751, 0.7866], ["O", 0.7988, 0.6108, 0.9571], ["O", 0.9314, 0.5744, 0.7042], ["O", 0.7993, 0.2747, 0.9069], ["O", 0.489, 0.0399, 0.6444], ["Ga", 0.6233, 0.5157, 0.9396], ["Y", 0.6892, 0.0685, 0.8847], ["Ga", 0.6621, 0.1467, 0.6624], ["O", 0.624, 0.1552, 0.8503], ["Ga", 0.2538, 0.7957, 0.8379], ["O", 0.2222, 0.5143, 0.7999], ["O", 0.8229, 0.3511, 0.7504], ["O", 0.185, 0.0378, 0.6876], ["Ga", 0.0135, 0.1044, 0.8836], ["O", 0.7897, 0.7109, 0.8471], ["O", 0.3329, 0.2009, 0.6432], ["Ga", 0.0136, 0.3026, 0.8357], ["O", 0.9715, 0.4791, 0.9594], ["O", 0.3279, 0.7963, 0.8032], ["O", 0.4871, 0.0932, 0.9045], ["Y", 0.1217, 0.1923, 0.676], ["O", 0.1827, 0.207, 0.9047], ["O", 0.7487, 0.4619, 0.8093], ["Ga", 0.851, 0.0184, 0.9482], ["O", 0.7405, 0.214, 0.6972], ["Ga", 0.4576, 0.1247, 0.867], ["Ga", 0.9344, 0.5641, 0.8149], ["Y", 0.0309, 0.6777, 0.9308], ["O", 0.5405, 0.6207, 0.6933], ["O", 0.4937, 0.5276, 0.9628], ["O", 0.3831, 0.8067, 0.7531], ["Y", 0.6419, 0.3081, 0.7218], ["O", 0.1982, 0.3492, 0.9615], ["O", 0.3992, 0.2516, 0.8589], ["O", 0.1455, 0.5636, 0.7412], ["O", 0.2857, 0.659, 0.8554], ["O", 0.5167, 0.6443, 0.8137], ["Ga", 0.4178, 0.2505, 0.7674], ["O", 0.8324, 0.1671, 0.9617], ["O", 0.6547, 0.3096, 0.9583], ["Y", 0.8983, 0.2131, 0.7275], ["O", 0.7194, 0.3246, 0.6443], ["O", 0.0676, 0.3585, 0.6946], ["O", 0.9353, 0.4199, 0.8396], ["Ga", 0.4054, 0.9683, 0.7758], ["O", 0.0585, 0.0083, 0.8571], ["O", 0.1848, 0.867, 0.6468], ["O", 0.3327, 0.6457, 0.6436], ["O", 0.0553, 0.7256, 0.8369], ["O", 0.905, 0.2127, 0.804], ["O", 0.7452, 0.9, 0.8088], ["Ga", 0.8901, 0.0491, 0.7912], ["Ga", 0.1132, 0.9875, 0.763], ["Ga", 0.9869, 0.8214, 0.8577], ["O", 0.0104, 0.5148, 0.6479], ["Ga", 0.3167, 0.0703, 0.7175], ["Ga", 0.3489, 0.7923, 0.7136], ["O", 0.6531, 0.644, 0.9096]]}, "definitions": "The barrier for holes is the channel's valence edge less the insulator's, and that for electrons is the insulator's conduction edge less the channel's. By our own rule, the glass's valence edge passes over one filled level for every 20 anions, which in oxides usually puts it 0.2 to 0.7 eV under the highest, and with nitrogen can put it further. Its conduction edge passes over up to as many empty levels that are spread over fewer than ten atoms.", "run_times": ["r²SCAN and HSE06 on the channel's crystal (4 atoms): 11 s on 16 vCPUs (Intel Xeon).", "melt, quench and vibrations of the glass with PET-MAD, 6 runs (115 atoms): 2,628 to 3,649 s each on 4 vCPUs (AMD EPYC).", "r²SCAN relaxation of the glass in the DFT code, 6 runs (115 atoms): 201 to 495 s each on 16 vCPUs (AMD EPYC).", "levels of the glass in the DFT code, once with HSE06 and twice with dielectric-dependent PBE0, 6 runs (115 atoms): 337 to 720 s each on 16 vCPUs (AMD EPYC, Intel Xeon).", "melt and quench of the insulator on the channel with PET-MAD, 10 runs (302 atoms): 763 to 1,830 s each on 16 vCPUs (AMD EPYC, Intel Xeon).", "r²SCAN relaxation of the stack in the DFT code, 10 runs (392 atoms): 367 to 997 s each on 16 vCPUs (Intel Xeon)."]}